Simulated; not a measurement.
{"formula": "BaMgIn2", "space_group": "R-3m", "property": "Bader charges", "method": {"name": "r²SCAN, with Bader's analysis of the density", "program": "our DFT code", "known_error": "In our tests on over 100 crystals, our DFT code's and VASP's mean charges of an element differed by 0.01 e in the median, and by about 0.3 e at most, in perchlorates, where our DFT code's match a calculation with all the electrons."}, "notes": ["A Bader charge is not an oxidation state: in a salt it's usually smaller, and in an alloy it also counts how the atoms share the space.", "Our own script averages the atoms' charges, and gives any maximum of the density on a bond between two like atoms of a non-metal or metalloid to those atoms.", "Electrons between the atoms, as in an electride, count as an atom's unless the density has a maximum there."], "structure": {"cell": {"a": 4.92, "c": 18.821}, "sites": [["Ba", "3a", 0, 0, 0], ["Mg", "3b", 0, 0, 0.5], ["In", "6c", 0, 0, 0.2115]], "relaxed_in": "r²SCAN", "starting_structure": "a calculated one from the Alexandria database"}, "values": {"mean_charges_e": {"Ba": 1.23, "Mg": 1.36, "In": -1.3}, "mean_basin_volumes_Å3": {"Ba": 32.2, "Mg": 10.2, "In": 44.6}}, "ground_state": {"method": "r²SCAN", "program": "our DFT code", "energy_above_hull_meV_per_atom": 82, "magnetic_order": "none"}, "run_times": {"this_property": ["Our DFT code, r²SCAN single point with Bader charges (4 atoms, 2,000 k-points): 17 s on 4 vCPUs (AMD EPYC)."]}}